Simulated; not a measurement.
{"formula": "Ca2Pd3GaGe4", "space_group": "P-4m2", "property": "electric field gradients and quadrupole couplings", "method": {"name": "r²SCAN", "program": "our DFT code", "known_error": "In our tests on 74 crystals, 83 quadrupole couplings of various elements lay typically 10% from the measured ones, and within 25% four times in five, though small ones can be far off."}, "notes": ["The gradients are for atoms at rest. Vzz is the tensor's principal value of largest size. A coupling is the size of eQVzz/h, for the isotope's tabulated quadrupole moment Q (Stone, IAEA, INDC(NDS)-0833, 2021). A site's number counts its element's sites in the structure's order."], "caution": "Some of these results are doubtful; see the notes after them.", "values": {"sites": {"Ca": {"Vzz_1e21_V_per_m2": 1.47, "asymmetry": 0.28, "isotope": "43Ca", "quadrupole_coupling_size_MHz": 1.45, "highest_NQR_line_MHz": 0.308}, "Pd1": {"Vzz_1e21_V_per_m2": -1.78, "asymmetry": 0.0, "isotope": "105Pd", "quadrupole_coupling_size_MHz": 28.4, "highest_NQR_line_MHz": 8.53}, "Pd2": {"Vzz_1e21_V_per_m2": -3.65, "asymmetry": 0.02, "isotope": "105Pd", "quadrupole_coupling_size_MHz": 58.3, "highest_NQR_line_MHz": 17.5}, "Ga": {"Vzz_1e21_V_per_m2": -3.36, "asymmetry": 0.0, "Vzz_axis": "along c", "isotope": "69Ga", "quadrupole_coupling_size_MHz": 13.9, "highest_NQR_line_MHz": 6.95}, "Ge1": {"Vzz_1e21_V_per_m2": -8.51, "asymmetry": 0.0, "isotope": "73Ge", "quadrupole_coupling_size_MHz": 40.3, "highest_NQR_line_MHz": 6.72}, "Ge2": {"Vzz_1e21_V_per_m2": -7.49, "asymmetry": 0.0, "isotope": "73Ge", "quadrupole_coupling_size_MHz": 35.5, "highest_NQR_line_MHz": 5.91}, "Ge3": {"Vzz_1e21_V_per_m2": 2.34, "asymmetry": 0.31, "isotope": "73Ge", "quadrupole_coupling_size_MHz": 11.1, "highest_NQR_line_MHz": 1.83}}}, "structure": {"cell": {"a": 4.184, "c": 10.79}, "sites": [["Ca", "2g", 0, 0.5, 0.251], ["Pd", "1a", 0, 0, 0], ["Pd", "2g", 0, 0.5, 0.6317], ["Ga", "1b", 0.5, 0.5, 0], ["Ge", "1c", 0.5, 0.5, 0.5], ["Ge", "1d", 0, 0, 0.5], ["Ge", "2g", 0, 0.5, 0.8596]], "relaxed_in": "r²SCAN", "starting_structure": "a calculated one from the Alexandria database"}, "ground_state": {"method": "r²SCAN", "program": "our DFT code", "energy_above_hull_meV_per_atom": 44, "magnetic_order": "none"}, "notes_on_the_results": {"notes": ["By Löwdin's projections, Ga's p orbital along the axis of Vzz holds 0.78 electrons, and the two across it 0.72 each on average. These counts move charge from anions to cations, so they compare only between sites with like neighbours, and to about 0.03 electron. In our tests an imbalance of under 0.2 electron followed the gradient poorly.", "The gradient at Pd1 and Pd2 is what is left of large parts that cancel. In our repeats of gradients over 0.3 × 10²¹ V/m² that passed our other checks, our DFT code's and VASP's sizes differed by over a quarter at 3 of 36 sites of Pd and 12 of 55 of Pt.", "At Ca, Pd1, Pd2, Ge1, Ge2 and Ge3, a coarser mesh of k-points may change the gradient by up to a quarter, or by 0.04 × 10²¹ V/m² where it is small."]}, "run_times": {"this_property": ["Our DFT code, r²SCAN single point with electric field gradients (10 atoms, 2,000 k-points): 22 s on 16 vCPUs (AMD EPYC).", "Our DFT code, r²SCAN single point with electric field gradients (10 atoms, 968 k-points): 51 s on 4 vCPUs (AMD EPYC).", "Our DFT code, r²SCAN single point (10 atoms, 432 k-points): 37 s on 4 vCPUs (AMD EPYC).", "Together these used 12 vCPU-minutes."]}}